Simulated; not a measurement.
{"formula": "As2Se3", "space_group": "R-3m", "property": "relaxed structure and formation energy", "method": {"name": "r²SCAN+rVV10", "program": "dft", "known_error": "On layered crystals in our tests, it missed measured formation enthalpies by 0.08 eV per atom and volumes by 1.9% on average. Its competing phases and elements may have used any of our builds. Put on one zero, their energies agreed within 0.13 meV per atom in nine of ten, but about one magnetic run in fifty ended in another state."}, "notes": ["A learned potential took the relaxation's first steps, and DFT finished it. No distortion of lower symmetry was looked for, except any that an order of spins or orbitals brings, so the crystal may be unstable against one.", "The hull is built from a list of measured and predicted phases of these elements, in the same method. Most of those were relaxed by a learned potential and then loosely by DFT, which in a few left the potential's cell as it was.", "A label such as Se1 counts that element's sites, in the structure's order.", "The formation energy is relative to grey As and trigonal Se."], "caution": "Some of these results are doubtful; see the notes after them.", "values": {"formation_energy_eV_per_atom": -0.101, "energy_above_hull_meV_per_atom": 36, "cohesive_energy_eV_per_atom": 2.95, "band_gap_eV": 0.57, "gap_is_direct": true, "least_direct_gap_eV": 0.57, "density_g_per_cm3": 5.56, "volume_Å3_per_atom": 23.09, "magnetic_order": "none", "dimensions_of_bonding": 2, "is_polar": false, "nearest_neighbours_Å": {"As–Se": 2.62}, "neighbours": {"As": "6 Se (3 at 2.62 and 3 at 2.79 Å) [AsSe₆ octahedron, angles 85 to 92°]", "Se1": "6 As at 2.79 Å", "Se2": "3 As at 2.62 Å"}, "lowest_mixture_of_other_formulas": [{"formula": "AsSe2", "space_group": "C2", "share_of_atoms": 0.6, "formation_energy_eV_per_atom": -0.099, "structure_is_from": "Alexandria"}, {"formula": "As4Se4", "space_group": "P2_1/c", "share_of_atoms": 0.4, "formation_energy_eV_per_atom": -0.108, "structure_is_from": "the Materials Project"}], "energy_above_that_mixture_meV_per_atom": 2}, "measured": ["Measured on As2Se3 (P21/c): band gap 1.99 eV (single crystal, 10 K, electroabsorption).", "Measured on As2Se3 (phase not stated): cohesive energy 2.93 eV per atom (heats of formation).", "Measured on As2Se3 (amorphous): density 4.65 g/cm³.", "Measured on As2Se3 (amorphous): density 4.62 g/cm³ (290 K).", "Measured on As2Se3 (amorphous): density 4.62 g/cm³ (bulk glass).", "Measured on As2Se3 (phase not stated): formation enthalpy -102.51 kJ/mol (single crystal, 298.15 K).", "Measured on As2Se3 (phase not stated): formation enthalpy -102.6 kJ/mol.", "Measured on As2Se3 (rhomb): formation enthalpy -102.5 kJ/mol (298 K).", "Measured on As2Se3 (amorphous): optical gap 1.76 eV (300 K, liquid quenched).", "Measured on As2Se3 (amorphous): optical gap 1.7 eV (optical absorption edge).", "Measured on As2Se3 (phase not stated): smallest direct gap 2.0 eV (single crystal, 300 K, optical absorption).", "Measured on As2Se3 (phase not stated): smallest direct gap 2.2 eV (single crystal, optical absorption and photoconduction).", "Measured on As2Se3 (P21/c): volume 25.93 Å³/atom (diffraction).", "Measured on As2Se3 (P21/c): volume 25.62 Å³/atom (diffraction)."], "structure": {"cell": {"a": 3.772, "c": 28.113}, "sites": [["As", "6c", 0, 0, 0.3956], ["Se", "3a", 0, 0, 0], ["Se", "6c", 0, 0, 0.2193]], "relaxed_in": "r²SCAN+rVV10", "before_relaxation": {"source": "a calculated one from the Open Quantum Materials Database", "space_group": "R-3m", "cell": {"a": 3.805, "c": 29.033}, "sites": [["As", "6c", 0, 0, 0.394], ["Se", "3a", 0, 0, 0], ["Se", "6c", 0, 0, 0.2223]]}}, "notes_on_the_results": {"notes": ["With a gap as narrow as this crystal's, r²SCAN+rVV10 can put the wrong valley lowest, as it does in Ge.", "Through its 6 Se, As shares edges with 9 As, and corners with 3 As (As–Se–As 180°).", "The strongest bonds, judged by their lengths, form layers, and the shortest contact between those is Se–Se at 3.67 Å.", "The crystal lies 36 meV per atom above another structure of this formula, a measured one (COD 9011471) in space group P2_1/c. That structure has a formation energy of −0.137 eV per atom and 26.1 Å³ per atom, and is listed with 20 atoms in its primitive cell. On its own mesh of k-points, that structure's gap is 1.6 eV in r²SCAN+rVV10.", "The relaxed crystal is itself among the listed phases, one built by analogy with a form of As₂Te₃.", "No moments survive from a start with parallel spins.", "The band gap is direct, at Γ. The valence bands are as high at a point near k = (0.17, 0, 1.49), to within 0.01 eV. Here k is in the reciprocal axes of the conventional cell.", "At its size, the gap in r²SCAN+rVV10 is typically 20 to 40% too narrow, by our tests, and can be under half the real one."]}, "run_times": {"relaxation_and_ground_state": ["The learned potential PET-MAD, first guess at the structure, which DFT may not use (5 atoms): 16 s on 4 vCPUs (Intel Xeon).", "r²SCAN+rVV10 single point (5 atoms, 100 k-points, spin-polarised): 6 s on 4 vCPUs (AMD EPYC).", "r²SCAN+rVV10 relaxation (5 atoms, 169 k-points, 7 steps): 14 s on 4 vCPUs (Intel Xeon).", "r²SCAN+rVV10 relaxation (5 atoms, 432 k-points, 6 steps): 9 s on 16 vCPUs (AMD EPYC).", "r²SCAN+rVV10 single point with band energies, 4 runs (5 atoms, 242 k-points): from 6 s (bands at 51 k-points) to 19 s (bands at 126 k-points) on 4 vCPUs, summing to 40 s.", "Together these used 7.5 vCPU-minutes."]}}